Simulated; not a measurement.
{"formula": "Na3CoO2", "space_group": "P4_2/mnm", "property": "altermagnetism and spin splitting", "method": {"name": "r²SCAN", "program": "dft", "known_error": "Its classing of a given order agreed with a second analysis for all 137 antiferromagnets in our tests, so it is as sure as the calculated order and structure."}, "notes": ["These values belong to the calculated collinear order, which may well not be the real one, and another order would have others.", "The remaining notes are on the crystal's structure and ground state.", "r²SCAN can choose the wrong magnetic order, or give one to a crystal that really has none.", "r²SCAN puts the magnetic metals Cr, Fe and Co too low in energy beside many of their compounds, so this crystal's energy above the hull may be too high."], "caution": "The crystal's structure or ground state is in some doubt; see the notes after the results.", "values": {"is_altermagnet": false, "largest_spin_moment_within_a_sphere_μB": 1.68, "best_other_order_less_best_altermagnet_meV_per_magnetic_atom": -36}, "structure": {"cell": {"a": 9.319, "c": 4.62}, "sites": [["Na", "4f", 0.1409, 0.1409, 0], ["Na", "8i", 0.1577, 0.4729, 0], ["Co", "4g", 0.1781, 0.8219, 0], ["O", "8i", 0.0404, 0.6939, 0]], "relaxed_in": "r²SCAN", "starting_structure": "a calculated one from the Materials Project"}, "ground_state": {"method": "r²SCAN", "program": "dft", "energy_above_hull_meV_per_atom": 2, "magnetic_order": "antiferromagnetic"}, "notes_on_the_results": {"notes": ["In the calculated order, spins are opposed in all of the Co–Co pairs at 4.62 Å and in all at 4.69 Å. The real crystal's pattern can be another.", "It isn't an altermagnet, since a translation takes one spin's atoms to the other's, which makes the two spins' bands the same at every k-point. Of the orders that were searched, the best altermagnet lies 36 meV per Co higher. That compares the best order of each sort on the structure and k-points of the search's rougher runs, and so leaves out what each gains by relaxing.", "The remaining notes are on the crystal's structure and ground state.", "Learned potentials relaxed some other structures of this formula and put them higher, and DFT didn't calculate them, so one may still be lower.", "Without a U, the gap in r²SCAN of a compound with moments on an open d shell can be several times too narrow."]}}